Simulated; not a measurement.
{"formula": "Na3LiTi2F12", "space_group": "P-42_1c", "property": "band gap", "method": {"name": "HSE06, without phonons or spin–orbit coupling, but for the values that name the coupling", "program": "dft", "known_error": "We have no test on such crystals, and in our tests on other compounds of early transition metals HSE06 was usually wider than the measured gap, mostly an edge of absorption, by 0.4 to 1.0 eV."}, "notes": ["HSE06's band edges were sought on its k-mesh, at points where the ground state's bands lie at or near their edges, and where its own levels pointed to a narrower gap. So a place that symmetry doesn't fix is usually taken from those bands, and is only rough.", "Coordinates of k are in the reciprocal axes of the conventional cell."], "values": {"band_gap_eV": 7.22, "gap_type": "indirect, but nearly direct", "valence_top_at": "near k = (0.25, 0, 0.5)", "conduction_bottom_at": "Γ", "least_direct_gap_eV": 7.24, "least_direct_gap_at": "near k = (0.18, 0, 0)", "band_gap_with_spin_orbit_eV": 7.21}, "structure": {"cell": {"a": 5.102, "c": 17.914}, "sites": [["Na", "2a", 0, 0, 0], ["Na", "4d", 0, 0.5, 0.1898], ["Li", "2b", 0, 0, 0.5], ["Ti", "4d", 0, 0.5, 0.375], ["F", "8e", 0.1489, 0.2956, 0.3004], ["F", "8e", 0.1538, 0.2816, 0.4493], ["F", "8e", 0.2106, 0.7956, 0.8847]], "relaxed_in": "r²SCAN", "starting_structure": "a calculated one from the Materials Project"}, "ground_state": {"method": "r²SCAN", "program": "dft", "energy_above_hull_meV_per_atom": 0, "band_gap_eV": 5.54, "magnetic_order": "none"}, "notes_on_the_results": {"notes": ["The gap with spin–orbit coupling is HSE06's, less the 0.01 eV that the coupling takes from the gap in r²SCAN on this structure."]}, "run_times": {"this_property": ["HSE06 single point with band energies (36 atoms, 16 k-points, bands at 5 k-points): 96 s on 16 vCPUs (Intel Xeon).", "r²SCAN+SOC single point with band energies (36 atoms, 32 k-points, with a search for the band edges over many further k-points): 3.0 min on 16 vCPUs (Intel Xeon).", "Together these used 73 vCPU-minutes.", "Of these, the runs added for a study of the band edges with spin–orbit coupling (methods run: r²SCAN+SOC) used 47 vCPU-minutes.", "A calculation may also rest on runs that weren't added for it."]}}